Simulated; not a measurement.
{"formula": "La3CSb", "space_group": "P6_3/mmc", "property": "magnetic ground state among collinear orders", "method": {"name": "r²SCAN+rVV10", "program": "dft", "known_error": "On metals with no moment on V to Ni or in an f shell in our tests, it told rightly whether a magnet has a net moment or is an antiferromagnet in 4 of 7, gave moments to 7 of 18 that have no magnetic order, and made weak magnets' moments several times too large. Its competing phases and elements may have used one too. Put on one zero, their energies agreed within 0.13 meV per atom in nine of ten, but about one magnetic run in fifty ended in another state."}, "notes": ["The moments are spins alone, and a site's is that within a sphere whose radius is about 0.4 of its atom's shortest bond.", "The values with spin–orbit coupling rest on a further run, with no atom moved and the spins started along c. All the others leave it out.", "The polarisation is averaged over about 0.1 eV."], "caution": "Some of these results are doubtful; see the notes after them.", "structure": {"cell": {"a": 7.074, "c": 6.229}, "sites": [["La", "6h", 0.8349, 0.6698, 0.25], ["C", "2a", 0, 0, 0], ["Sb", "2c", "1/3", "2/3", 0.25]], "relaxed_in": "r²SCAN+rVV10", "starting_structure": "a calculated one from the Alexandria database"}, "values": {"magnetic_order": "ferromagnetic", "kind_of_order_is_decided_in_this_method": false, "net_moment_μB_per_formula_unit": 0.91, "magnetisation_T": 0.078, "site_moments_μB": {"La": 0.08, "C": -0.05}, "spin_polarisation_at_fermi_level_percent": 8, "with_spin_orbit": {"net_spin_moment_μB_per_formula_unit": 0.92}, "without_it_on_the_same_k_points": {"net_spin_moment_μB_per_formula_unit": 0.92}, "list_of_orders": [{"order": "parallel spins", "energy_meV_per_magnetic_atom": 0}, {"order": "no moments", "energy_meV_per_magnetic_atom": 11.1}]}, "ground_state": {"method": "r²SCAN+rVV10", "program": "dft", "energy_above_hull_meV_per_atom": 0}, "notes_on_the_results": {"notes": ["By their coarse meshes of k-points, the list's energies can be several meV off.", "The magnetic order is undecided, since a rougher run with opposed spins, which are slight within the atomic spheres, ended near or below parallel spins and wasn't followed up. The values are for the lowest of the other states. DFT often gives a metal weak moments that the real one lacks, so this one's may not be real.", "No state is clearly lower than this one, of those found from seven collinear starts. The list's distances and energies, per La, are from rougher runs with fewer k-points, on the structure relaxed from parallel spins. With the two compared states relaxed and with the full k-points, the best other state lies 5.9 meV per La higher. Most of the moment lies outside the spheres of the atoms that count as magnetic, so these energies aren't couplings between those atoms' spins. One rougher run, whose opposed spins are slight within the atomic spheres, ended 3.3 meV per La above parallel spins, and isn't counted among the other states. So their lead may be smaller."]}}